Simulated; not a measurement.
{"formula": "YCl3", "space_group": "P-31c", "property": "relaxed structure and formation energy", "method": {"name": "r²SCAN+rVV10", "program": "dft", "known_error": "On layered crystals in our tests, it missed measured formation enthalpies by 0.08 eV per atom and volumes by 1.9% on average. Its competing phases and elements may have used any of our builds. Put on one zero, their energies agreed within 0.13 meV per atom in nine of ten, but about one magnetic run in fifty ended in another state."}, "notes": ["A learned potential took the relaxation's first steps, and DFT finished it. No distortion of lower symmetry was looked for, except any that an order of spins or orbitals brings, so the crystal may be unstable against one.", "The hull is built from a list of measured and predicted phases of these elements, in the same method. Most of those were relaxed by a learned potential and then loosely by DFT, which in a few left the potential's cell as it was.", "In our tests the cohesive energies of 22 transition metals missed by 0.4 eV per atom on average, and a compound carries its elements' errors in proportion.", "A label such as Y1 counts that element's sites, in the structure's order.", "The gap of a halide in r²SCAN+rVV10 is typically 25 to 35% too narrow, by our tests."], "structure": {"cell": {"a": 6.829, "c": 11.842}, "sites": [["Y", "2a", 0, 0, 0.25], ["Y", "2c", "1/3", "2/3", 0.25], ["Cl", "12i", 0.0254, 0.3335, 0.1259]], "relaxed_in": "r²SCAN+rVV10", "before_relaxation": {"source": "a calculated one from the Open Quantum Materials Database", "space_group": "P-31c", "cell": {"a": 6.922, "c": 12.46}, "sites": [["Y", "2a", 0, 0, 0.25], ["Y", "2c", "1/3", "2/3", 0.25], ["Cl", "12i", 0.0319, 0.3334, 0.131]]}}, "values": {"formation_energy_eV_per_atom": -2.676, "energy_above_hull_meV_per_atom": 29, "cohesive_energy_eV_per_atom": 4.75, "band_gap_eV": 5.15, "gap_is_direct": false, "least_direct_gap_eV": 5.36, "density_g_per_cm3": 2.71, "volume_Å3_per_atom": 29.89, "magnetic_order": "none", "dimensions_of_bonding": 2, "is_polar": false, "nearest_neighbours_Å": {"Y–Cl": 2.64}, "neighbours": {"Y1": "6 Cl at 2.64 Å [YCl₆ octahedron, angles 83 to 93°]", "Y2": "6 Cl at 2.64 Å [YCl₆ octahedron, angles 83 to 93°]", "Cl": "2 Y at 2.64 Å (97° apart)"}, "shortest_distances_of_other_pairs_Å": {"Y–Y": 3.94}, "lowest_mixture_of_other_formulas": [{"formula": "YCl2", "space_group": "R3m", "share_of_atoms": 0.75, "formation_energy_eV_per_atom": -2.414, "structure_is_from": "Alexandria"}, {"formula": "Cl2", "space_group": "Cmce", "share_of_atoms": 0.25, "formation_energy_eV_per_atom": -0.207, "structure_is_from": "the Materials Project"}], "energy_above_that_mixture_meV_per_atom": -814}, "measured": ["Measured on YCl3 (C2/m): cohesive energy 4.64 eV per atom (heats of formation).", "Measured on YCl3 (C2/m): density 2.67 g/cm³.", "Measured on YCl3 (monoclinic, C2/m): density 2.61 g/cm³ (298 K, X-ray density).", "Measured on YCl3 (C2/m): formation enthalpy -1000 kJ/mol (single crystal, 298 K).", "Measured on YCl3 (C2/m): formation enthalpy -234.8 kcal/mol (298 K, solution calorimetry).", "Measured on YCl3 (monoclinic, C2/m): formation enthalpy -1025 kJ/mol.", "Measured on YCl3 (C2/m): volume 31.05 Å³/atom (diffraction)."], "notes_on_the_results": {"notes": ["Through its 6 Cl, each Y shares edges with 3 Y.", "The strongest bonds, judged by their lengths, form layers, and the shortest contact between those is Cl–Cl at 3.70 Å.", "The formation energy is relative to hcp Y (ferromagnetic in r²SCAN+rVV10, unlike the real metal; the moments lower that metal by about 40 meV per Y atom) and Cl₂ molecules.", "The crystal lies 29 meV per atom above another structure of this formula, one from our own calculations in space group Cmcm. That structure has a formation energy of −2.705 eV per atom and 23.7 Å³ per atom, and is listed with 8 atoms in its primitive cell. On its own mesh of k-points, that structure's gap is 3.9 eV in r²SCAN+rVV10.", "Another structure of this formula, a measured one (COD 1528118) in space group C2/m, is level with the crystal, and has nearly the same volume.", "No moments survive from a start with parallel spins.", "The band gap is indirect, from Γ to M. The least direct gap lies at a point near k = (0.43, 0, 0). Here k is in the reciprocal axes of the conventional cell."]}, "run_times": {"relaxation_and_ground_state": ["The learned potential PET-MAD, first guess at the structure, which DFT may not use (16 atoms): 23 s on 4 vCPUs (Intel Xeon).", "r²SCAN+rVV10 single point (16 atoms, 32 k-points, spin-polarised): 23 s on 4 vCPUs (Intel Xeon).", "r²SCAN+rVV10 relaxation, 2 runs (16 atoms): 10 s (32 k-points, 6 steps) and 15 s (96 k-points, 2 steps) on 16 vCPUs (Intel Xeon).", "r²SCAN+rVV10 single point with band energies, 2 runs (16 atoms, 32 k-points): 9 s (bands at 24 k-points) and 9 s (bands at 15 k-points) on 16 vCPUs (Intel Xeon).", "r²SCAN+rVV10 single point with band energies (16 atoms, 32 k-points, bands at 12 k-points): 20 s on 4 vCPUs (Intel Xeon).", "Together these used 16 vCPU-minutes."]}}